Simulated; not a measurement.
{"formula": "Sc5ZrGa6", "space_group": "Cmmm", "property": "plasma frequency and Fermi velocity", "method": {"name": "r²SCAN", "program": "The DFT code and BoltzTraP2 26.3.1", "known_error": "In our tests on 28 metals, its plasma frequencies missed the measured ones by 13% in the median and were mostly too high, most of all in the magnets Fe and FeSn, at 1.7 and 2.6 times the measured."}, "notes": ["BoltzTraP2 interpolated the bands from 2620 irreducible k-points. The sums over the Fermi surface are at 300 K, without spin–orbit coupling. The plasma frequency is Drude's, unscreened. All electrons are taken to have one mean free path λ, which isn't calculated. Correlations that make electrons heavier are left out."], "values": {"plasma_frequency_eV": 3.42, "rms_fermi_velocity_1e5_m_per_s": 3.98, "resistivity_times_mean_free_path_1e-16_ohm_m2": 21.3, "lowest_plasma_frequency_eV": 3.28, "highest_plasma_frequency_eV": 3.69, "resistivity_times_mean_free_path_along_best_axis_1e-16_ohm_m2": 18.5, "resistivity_times_mean_free_path_along_worst_axis_1e-16_ohm_m2": 23.4}, "structure": {"cell": {"a": 4.73, "b": 14.162, "c": 6.694}, "sites": [["Sc", "2a", 0, 0, 0], ["Sc", "4i", 0, 0.3321, 0], ["Sc", "4j", 0, 0.3354, 0.5], ["Zr", "2d", 0, 0, 0.5], ["Ga", "4l", 0, 0.5, 0.2457], ["Ga", "8n", 0, 0.1676, 0.2501]], "relaxed_in": "r²SCAN", "starting_structure": "a calculated one from the Alexandria database"}, "ground_state": {"method": "r²SCAN", "program": "dft", "energy_above_hull_meV_per_atom": 92, "magnetic_order": "none"}, "notes_on_the_results": {"notes": ["The plasma frequency is 3.69 eV along a, 3.28 along c and 3.28 along b, with a root mean square of 3.42. On their own k-mesh, these sums have 0.53 states per eV and atom at the Fermi level.", "The resistivity times λ is 18.5 × 10⁻¹⁶ Ω m² along a, 22.9 along c and 23.4 along b, with a harmonic mean of 21.3."]}, "run_times": {"this_property": ["r²SCAN single point with band energies, 10 runs (12 atoms, 192 k-points): from 10 s (bands at 70 k-points) to 45 s (bands at 1,310 k-points) on 16 vCPUs (AMD EPYC), summing to 3.9 min.", "BoltzTraP2, band interpolation and Boltzmann transport, 5 runs (12 atoms, 8 bands): from 7 s (70 irreducible k-points) to 60 s (2,620 irreducible k-points) on 4 vCPUs (AMD EPYC), summing to 1.8 min.", "Together these used 69 vCPU-minutes."]}}